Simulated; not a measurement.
{"formula": "MgBe2S3", "space_group": "Cc", "property": "point defect", "of": {"defect": "Ni on Mg's site"}, "method": {"name": "HSE06 supercell at one k-point, with the atoms held where r²SCAN left them after a search in PBEsol, and corrected for its size", "program": "VASP 6.6.1, with our DFT code for the band gap and the permittivities, and pydefect 0.10.1 for the correction", "known_error": "Twelve levels of V to Ni in five semiconductors, none an oxide or halide, lay 0.2 eV too near the valence band on average and up to 0.75."}, "notes": ["Charges from +2 to −2 were calculated, in a supercell of 48 atoms whose images lie 9.5 Å apart. There, at one mean-value k-point, away from Γ, VASP relaxed 23 defect structures with PBEsol, and then, with r²SCAN, the best at each charge that the defect held. A relaxation stops, often at its first step in the second functional, once it is predicted to gain under 4 meV more in the first or 8 meV in the second, and that gain is counted. One that runs out of steps may have up to 50 meV left. The size correction (after Kumagai and Oba) uses a static permittivity of 7.2 to 7.5 by axis.", "VASP then ran HSE06 on five of the defect's structures and on the perfect cell, with the atoms held. Those are the states that were stable in r²SCAN or might become so, with any other spin that lay lowest in PBEsol but that neither of the two could hold, and the hybrid hasn't tested any other charge. The valence-band top is the perfect cell's highest level, moved by r²SCAN's step from its k-point to the true top, and the gap of 4.1 eV is HSE06's by our DFT code.", "Where Ni has a partly filled d or f shell, its levels are less sure, since its structures and spins come from semilocal functionals, and a hybrid too can misplace such a shell.", "An electron that might trap itself beside it wasn't sought. Only the nearest neighbours are listed, so longer bonds may be left out.", "The remaining notes are on the crystal's structure and ground state.", "The gap in r²SCAN is typically 20 to 30% too narrow, by our tests."], "caution": "Some of these results are doubtful; see the notes after them.", "values": {"host_band_gap_eV": 4.12, "stable_charges": [1, 0, -1], "transition_levels": [{"charges": "+1/0", "above_valence_band_eV": 0.04, "below_conduction_band_eV": 4.07}, {"charges": "0/-1", "above_valence_band_eV": 2.68, "below_conduction_band_eV": 1.43}]}, "structure": {"cell": {"a": 6.264, "b": 10.977, "c": 6.203, "beta": 108.31}, "sites": [["Mg", "4a", 0, 0.0883, 0], ["Be", "4a", 0.0028, 0.4168, 0.994], ["Be", "4a", 0.4956, 0.243, 0.9931], ["S", "4a", 0.3538, 0.3978, 0.0944], ["S", "4a", 0.3583, 0.2302, 0.627], ["S", "4a", 0.4072, 0.0803, 0.1303]], "relaxed_in": "r²SCAN", "starting_structure": "a calculated one from the Alexandria database"}, "ground_state": {"method": "r²SCAN", "program": "our DFT code", "energy_above_hull_meV_per_atom": 66, "magnetic_order": "none"}, "notes_on_the_results": {"notes": ["As the Fermi level rises through the gap, the defect's charge goes from +1 to 0, then −1. (+1/0) lies 0.04 eV above the valence-band top and 4.07 eV below the conduction-band bottom. (0/−1) lies 2.68 eV above the valence-band top and 1.43 eV below the conduction-band bottom.", "Counting from the valence-band top, the study from r²SCAN's energies, in the same gap, has (+1/0) at 0.58 eV; (0/−1) at 2.74 eV.", "At a charge of 0, with two unpaired electrons and 87% of the atoms' spin on one Ni, it has 4 S at 2.30 to 2.34 Å, where Mg had 4 S at 2.40 to 2.43 Å. At a charge of −1, with one unpaired electron and 96% of the atoms' spin on one Ni, it has 4 S at 2.29 to 2.34 Å, where Mg had 4 S at 2.40 to 2.43 Å. At a charge of +1, with three unpaired electrons and 67% of the atoms' spin on one Ni, it has 4 S at 2.23 to 2.28 Å, where Mg had 4 S at 2.40 to 2.43 Å.", "The level (+1/0) lies so near the valence-band top that the charge +1 may not be stable. HSE06 often makes so wide a gap too narrow, by a few tenths of an eV or, in the widest, by over 2 eV, so levels may lie further from one edge or both than is given, and one just inside the true gap may be missed."]}, "run_times": {"this_property": ["Our DFT code, r²SCAN single point (12 atoms, 60 k-points): 6 s on 4 vCPUs (AMD EPYC).", "Our DFT code, HSE06 single point with band energies (12 atoms, 3×3×3 k-mesh, bands at 2 k-points): 29 s on 16 vCPUs (AMD EPYC).", "Our DFT code, r²SCAN single point with band energies (12 atoms, 108 k-points, bands at 4 k-points): 7 s on 16 vCPUs (Intel Xeon).", "Our DFT code, r²SCAN DFPT Γ-point phonons, permittivity and Born charges with their ground state (12 atoms, 60 k-points, further k-points of its own for the field's response): 31 s on 16 vCPUs (Intel Xeon).", "pydefect, finite-size charge corrections, 27 runs: 2 to 3 s each on 4 vCPUs, summing to 55 s.", "Its runs, timed or not, include those on the perfect crystal, and the semilocal search for the defect's structures."]}}